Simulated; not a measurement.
{"step": "CHCCHC* → CCHCC* + H*", "face": "Ru(10-15)", "about": "Part of a network of reactions for the thermal atomic layer deposition of Ru on itself. The slab was cut from the crystal at rev-vdW-DF2's lattice (a = 2.711, c = 4.276 Å), and is 7.2 Å thick, with its lowest 50% of atoms held. It has narrow (0001) terraces, between steps of both close-packed sorts. In rev-vdW-DF2's tests of this slab with Cl, CO and an adatom, a finer k-mesh than the energies' moved an energy of adsorption by up to 0.01 eV (0.6%), a wider cell (where the site was the same) by 0.01 eV (0.6%), and more held layers by 0.13 eV (7.0%), where the percentages are of those energies' mean size.", "method": "Plane-wave PAW DFT in our DFT code. rev-vdW-DF2 made the structures and vibrations, from starts that learned potentials proposed, and r²SCAN+rVV10, optB88-vdW and RPBE are single points on those structures. optB88-vdW is close kin to rev-vdW-DF2, so their agreement shows little, and RPBE has no dispersion, so it binds large fragments too weakly. A star marks what is adsorbed. Each fragment is alone in its cell on a clean face, where a film that grows is crowded and rough. Energies are electronic, with no zero-point energy unless they say so. The slab is Ru80, with its lowest 40 atoms held, in a cell of 1.35 nm² by 22.5 Å, with a dipole correction. Its k-mesh is 2×2 shifted for structures and 3×3 for energies, which are extrapolated from a Gaussian smearing of 0.2 eV. Each energy had a search for lower electronic states. rev-vdW-DF2's also tested for a magnet, and the other methods have spin only where it found one. Wavenumbers are with the slab held still, so by the reduced mass the stretch of a bond to one of its atoms is too low, by up to about half where that atom is much the lighter. Reactants and products are each at their lowest found, and apart, from runs that aren't among those timed here. Atoms count as bonded within 1.22 times the sum of their covalent radii plus 0.1 Å, and hollows of different stacking aren't told apart.", "search": "The learned potential PET-MAD began 18 scans and 40 guesses with the bonds half made, and refined the lowest, which it also tried at 24 other places. Another learned potential climbed from 32 copies of the lowest tops. DFT tried 2 of the lowest paths, and a lower one may exist. Moves between sites and conformers are taken to be faster than the step. One calculator jumped between all these structures, which is the likely cause of any warning on its trajectory's energy.", "known_errors": ["Against 15 barriers of small molecules on Ru, Rh, Ir and NiAl, derived from measurements (three are those of functionals that match molecular beams, one of them RPBE), the mean absolute error was 0.41 eV (46% of the mean size) in rev-vdW-DF2, 0.50 (55%) in r²SCAN+rVV10, 0.35 (39%) in optB88-vdW and 0.16 (18%) in RPBE. On average rev-vdW-DF2 put the 7 from the gas 0.56 eV (77%) too low, the 5 splittings on the surface 0.29 eV (31%) too low and the 3 recombinations 0.28 eV (22%) too high. In rev-vdW-DF2, 29 differences between them of over 0.2 eV (0.87 on average) were 58% off, and 86% had the right sign. So rev-vdW-DF2 missed our pass mark (0.2 eV and 25%, with differences under 50% off and 85% right in sign). RPBE met it. Trends between faces are barely tested. No measured case had a halogen, a precursor or a large ligand, or was on Mo or a silicide.", "A random 162 steps were searched again on PET-MAD alone, about three times as hard and from another seed. In rev-vdW-DF2 its top was over 0.1 eV lower (about 14% of a typical barrier) in 24, and that much higher in 11. Only 10 of the lower ones were converged saddles that lead to the products, and those were at most 0.5 eV lower.", "As a test of the program alone, VASP made r²SCAN+rVV10 single points on the same structures for 1099 steps of smaller fragments without spin. Its barriers differed from our DFT code's by a mean 0.004 eV (0.6% of their mean size), and by at most 0.03."], "outcome": "The top is a saddle that was converged on DFT's forces, with a negative curvature along its mode. DFT relaxations from its two sides gave the structures before and after it. Those could stop at 0.05 eV/Å, so either may be a shelf and no true minimum.", "top_above_the_reactants_eV": {"rev-vdW-DF2": 0.72, "r²SCAN+rVV10": 0.74, "optB88-vdW": 0.81, "RPBE": 0.8, "range": "0.09 eV, 12% of their mean size (0.09 eV without RPBE)"}, "reaction_energy_eV": {"rev-vdW-DF2": -0.07, "r²SCAN+rVV10": -0.13, "optB88-vdW": 0.0, "RPBE": -0.01, "range": "0.13 eV, of values near zero (0.13 eV without RPBE)", "signs": "too near zero to tell"}, "rates": {"about": "By transition-state theory, at kT/h over the highest in free energy of the top and the two sides, with no tunnelling, diffusion or count of equivalent paths. Where two fragments meet, a constant is per site, and is to be multiplied by both coverages. The adsorbate's atoms vibrate harmonically on a rigid slab, with imaginary modes and those under 50 cm⁻¹ raised to that, which understates the entropy of what is loosely bound.", "°C": [200, 300, 400], "forward": {"rev-vdW-DF2_zero_point_change_to_the_top_eV": -0.15, "rev-vdW-DF2_prefactor_over_the_top_at_300_°C_per_s": "1.7e+13", "log10_rate_constant_per_s": {"rev-vdW-DF2": [7.0, 8.1, 9.0], "r²SCAN+rVV10": [6.8, 8.0, 8.9], "optB88-vdW": [6.0, 7.4, 8.3], "RPBE": [6.1, 7.5, 8.4], "range": [1.0, 0.7, 0.7], "range_without_RPBE": [1.0, 0.7, 0.7]}}, "backward": {"rev-vdW-DF2_zero_point_change_to_the_top_eV": -0.02, "rev-vdW-DF2_prefactor_over_the_top_at_300_°C_per_s": "6.6e+12", "log10_rate_constant_per_s": {"rev-vdW-DF2": [4.6, 6.0, 7.1], "r²SCAN+rVV10": [3.8, 5.4, 6.5], "optB88-vdW": [4.4, 5.9, 6.9], "RPBE": [4.3, 5.8, 6.9], "range": [0.8, 0.6, 0.6], "range_without_RPBE": [0.8, 0.6, 0.6]}}}, "in_rev-vdW-DF2": {"apart": {"CHCCHC*": "C to 3 Ru; C to 1 Ru; C to 2 Ru (×2)", "CCHCC*": "C to 4 Ru; C to 2 Ru; C to 1 Ru; C to 3 Ru", "H*": "H to 2 Ru"}, "along_the_path": {"before": {"eV_against_the_top_on_the_structures_mesh": -0.73, "parting_C5–H6_Å": 1.11, "bonded": "C to 3 Ru; C to 1 Ru; C to 2 Ru (×2)"}, "top": {"eV_against_the_top_on_the_structures_mesh": 0.0, "parting_C5–H6_Å": 1.56, "bonded": "C to 3 Ru; C to 1 Ru; C to 2 Ru; C to 4 Ru; H to 1 Ru"}, "after": {"eV_against_the_top_on_the_structures_mesh": -0.75, "parting_C5–H6_Å": 2.96, "bonded": "C to 3 Ru; C to 1 Ru; C to 2 Ru; C to 4 Ru; H to 2 Ru"}}, "at_the_top": {"bonds_to_the_slab_Å": {"C1–Ru(s)": [1.99, 2.02, 2.13], "C2–Ru(s)": [2.24], "C4–Ru(s)": [2.1, 2.26], "C5–Ru(s)": [1.98, 2.09, 2.42, 2.49], "H6–Ru(s)": [1.7]}, "own_bonds_Å": {"C1–C2": 1.44, "C2–H3": 1.1, "C2–C4": 1.42, "C4–C5": 1.39}, "bader_charge_e": -1.18, "bader_charges_e": {"C1": -0.48, "C2": -0.04, "H3": 0.07, "C4": -0.26, "C5": -0.42, "H6": -0.05}, "work_function_eV": {"clean": 4.87, "with_it": 4.81}, "d_band_centre_of_the_bonded_atoms_when_clean_eV": -1.45, "largest_move_of_a_slab_atom_Å": 0.12, "wavenumbers_cm-1": "822i 193 255 317 347 374 405 419 487 516 687 800 976 1120 1245 1443 1705 3023", "structure_Å": "C1 0.00 0.00 0.76; C2 1.13 -0.71 1.30; H3 1.09 -1.29 2.23; C4 2.27 -0.73 0.46; C5 3.58 -1.19 0.37; H6 4.10 -2.36 1.26; Ru(s) 0.22 1.38 -0.71; Ru(s) 0.49 -1.48 -0.70; Ru(s) -1.83 -0.29 0.03; Ru(s) 2.53 0.20 -1.42; Ru(s) 2.87 -2.54 -1.51; Ru(s) 4.83 0.42 -0.11; Ru(s) 5.15 -2.32 -0.07"}}, "run_times": ["a search for a fragment's poses with the learned potential PET-MAD (86 atoms): 573 s on 16 vCPUs (AMD EPYC).", "a search for a step's saddles with the learned potential PET-MAD (86 atoms): 396 s on 16 vCPUs (AMD EPYC).", "rev-vdW-DF2 search for a saddle and its ends in our DFT code, with the learned potential PET-MAD choosing the steps (86 atoms): 1,130 s on 16 vCPUs (AMD EPYC).", "rev-vdW-DF2 relaxation of a slab in our DFT code (80 atoms): 45 s on 16 vCPUs (AMD EPYC).", "rev-vdW-DF2 single point on a slab in our DFT code, with a search for lower electronic states, 3 runs (80 to 86 atoms): 29 to 407 s each on 16 vCPUs (AMD EPYC).", "r²SCAN+rVV10 single point on a slab in our DFT code, with a search for lower electronic states, 2 runs (80 to 86 atoms): 156 to 501 s each on 16 vCPUs (AMD EPYC, Intel Xeon).", "optB88-vdW single point on a slab in our DFT code, with a search for lower electronic states, 2 runs (80 to 86 atoms): 54 to 90 s each on 16 vCPUs (AMD EPYC, Intel Xeon).", "RPBE single point on a slab in our DFT code, with a search for lower electronic states, 2 runs (80 to 86 atoms): 37 to 99 s each on 16 vCPUs (AMD EPYC, Intel Xeon).", "searches for saddles and their ends with a learned potential, and not DFT (86 atoms): 22 s on one shared H100.", "rev-vdW-DF2 force constants of an adsorbate by finite differences in our DFT code (86 atoms): 1,038 s on 16 vCPUs (AMD EPYC)."]}